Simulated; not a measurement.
{"formula": "C20H24F6N6O2Si", "space_group": "P-1", "property": "band gap", "method": {"name": "HSE06, without phonons or spin–orbit coupling, but for the values that name the coupling", "program": "dft", "known_error": ""}, "notes": ["HSE06's band edges were sought on its k-mesh, at points where the ground state's bands lie at or near their edges, and where its own levels pointed to a narrower gap. So a place that symmetry doesn't fix is usually taken from those bands, and is only rough.", "Coordinates of k are in the reciprocal axes of the conventional cell."], "structure": {"cell": {"a": 6.96, "b": 9.031, "c": 9.649, "alpha": 117.75, "beta": 97.51, "gamma": 100.19}, "sites": [["N", "2i", 0.1749, 0.9953, 0.3929], ["N", "2i", 0.1919, 0.7855, 0.4698], ["N", "2i", 0.3745, 0.1204, 0.6541], ["H", "2i", -0.0087, 0.3551, 0.2705], ["H", "2i", 0.0612, 0.2668, 0.8766], ["H", "2i", 0.1107, 0.0176, 0.3049], ["H", "2i", 0.1502, 0.5743, 0.9344], ["H", "2i", 0.2152, 0.6051, 0.5377], ["H", "2i", 0.2745, 0.3076, 0.4315], ["H", "2i", 0.2845, 0.8856, 0.5798], ["H", "2i", 0.333, 0.8901, 0.8503], ["H", "2i", 0.3672, 0.4631, 0.0833], ["H", "2i", 0.4526, 0.7625, 0.1146], ["H", "2i", 0.4441, 0.0802, 0.1568], ["H", "2i", 0.4909, 0.573, 0.6896], ["Si", "1a", 0, 0, 0], ["C", "2i", 0.0052, 0.3026, 0.7894], ["C", "2i", 0.0237, 0.488, 0.2958], ["C", "2i", 0.0534, 0.4709, 0.8196], ["C", "2i", 0.1227, 0.8288, 0.36], ["C", "2i", 0.1462, 0.6201, 0.4397], ["C", "2i", 0.2997, 0.1405, 0.5314], ["C", "2i", 0.3386, 0.3007, 0.5363], ["C", "2i", 0.4589, 0.4446, 0.6769], ["C", "2i", 0.4628, 0.5747, 0.1936], ["C", "2i", 0.4912, 0.2611, 0.789], ["O", "2i", 0.4204, 0.8514, 0.7782], ["F", "2i", 0.0164, 0.9116, 0.8034], ["F", "2i", 0.1927, 0.9211, 0.041], ["F", "2i", 0.1676, 0.1841, 0.0462]], "relaxed_in": "r²SCAN+rVV10", "starting_structure": "a measured one from the Crystallography Open Database"}, "values": {"band_gap_eV": 3.65, "gap_type": "indirect", "valence_top_at": "near k = (0.24, 0.47, −0.22)", "conduction_bottom_at": "zone-boundary point k = (0, 0, 0.5)", "least_direct_gap_eV": 3.72, "least_direct_gap_at": "near k = (0.1, −0.19, 0.51)", "band_gap_with_spin_orbit_eV": 3.65}, "ground_state": {"method": "r²SCAN+rVV10", "program": "dft", "energy_above_hull_meV_per_atom": 182, "band_gap_eV": 2.93, "magnetic_order": "none"}, "notes_on_the_results": {"notes": ["Spin–orbit coupling doesn't change the gap in r²SCAN on this structure, and so is taken not to change HSE06's."]}, "run_times": {"this_property": ["HSE06 single point with band energies (59 atoms, 24 k-points, bands at 6 k-points): 34 s on 32 vCPUs (AMD EPYC).", "r²SCAN single point, 2 runs (59 atoms): 9 s (24 k-points) and 25 s (80 k-points) on 16 vCPUs.", "r²SCAN single point with band energies, 3 runs (59 atoms, 24 k-points): from 14 s (bands at 30 k-points) to 37 s (bands at 107 k-points) on 16 vCPUs, summing to 68 s.", "r²SCAN+SOC single point with band energies (59 atoms, 24 k-points, with a search for the band edges over many further k-points): 26 s on 16 vCPUs (AMD EPYC).", "Together these used 52 vCPU-minutes.", "Of these, the runs added for a study of the band edges with spin–orbit coupling (methods run: r²SCAN, r²SCAN+SOC) used 34 vCPU-minutes.", "A calculation may also rest on runs that weren't added for it."]}}